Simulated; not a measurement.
{"film": "amorphous In–Ga oxide (In:Ga = 1:2)", "defect": "one H in an oxygen vacancy", "method": "Plane-wave PAW DFT in VASP 6.6.1, with the potentials In_d, Ga_d_GW, Zn, O and H, at 450 eV, in a periodic amorphous cell of about 72 metal atoms, made self-consistent at the one k-point (¼, ¼, ¼). Each run begins with a rough one in PBEsol, which in a charged cell gives a BRMIX warning, as it starts from neutral atoms. Every run is a single point at a structure that r²SCAN relaxed in our DFT code, in a cell that a learned potential had quenched. A defect's structure is a minimum from a search about one site. It needn't be the lowest there, nor its charge the stable one. The cell has one defect for about 100 O, and a uniform background cancels any charge. Its O are matched to the perfect film's by the least movement, which also names any vacant site, and a distance from the defect is from the nearest of that site and its H. r²SCAN and LAK are meta-GGAs, and HSE06 is a screened hybrid. A shift is a core electron's binding energy, as XPS sees it, less its element's mean in the perfect cell. An initial-state shift has no hole, and is that of the depth of r²SCAN's 1s level, for the metals too. A shift with the hole comes from the cost in total energy of taking an electron from one atom's O 1s, In 3d, Ga 2p or Zn 2p shell and out of the cell, while the valence electrons relax, without spin, and the atoms and the other core electrons are held. That cost less the 1s level's depth is set against its mean over eight O, or two atoms of that metal, drawn at random from the perfect cell, and the difference is added to the initial-state shift. A defect's cell is aligned with the perfect one on the levels of the half of the atoms that lie furthest from the defect. The atoms described are any hydroxyl's O, the nearest metal to any H on metal and, where electrons are trapped, the nearby metal or pair of metals whose spheres gain most s electrons in r²SCAN. Beside an H, those must also match the metals that hold the electrons in our DFT code. If that leaves no O or no metal, the most changed one is added, which is that within 4 Å whose 1s level the defect moves most, up or down. In, Ga and Zn count as bonded to O within 2.65, 2.35 and 2.5 Å, and to H within 2.45, 2.2 and 2.25, and H to O within 1.3.", "film's_making": "The film is modelled by 8 cubic, periodic and stoichiometric cells of 180 atoms, with no surface and no hydrogen of their own. A learned potential cooled each from a melt, at 10 K/ps from 1,900 to 700 K, at no pressure. r²SCAN relaxed the cells to zero pressure, though a cube keeps a shear stress of about 1 GPa, and aged them: it put a vacancy (neutral, and +2) or a proton at each O, or a hydride beside each metal atom, relaxed, undid that and relaxed again, and kept any form that was over 0.04 eV lower with no O–O or metal–metal bond. A wider search can still find lower ones. A sputtered or ALD film isn't made so, and its structure may differ.", "known_errors": "An initial-state shift can have the wrong sign beside a defect: in our first 450 or so defects, r²SCAN's hole added 0.4 to 1.0 eV at a hydroxyl, and took 0.3 to 1.0 eV from a metal with trapped electrons, 0.2 ± 0.1 from a hydride's metal and 0.1 ± 0.2 from an O beside a vacancy. Beside a charged defect that was alone, with no free carriers, the shifts would be roughly 0.2 eV higher for each positive charge and lower for each negative one, which can be 100% of them, and that isn't added. The few drawn atoms leave the zero of the shifts with a hole unsure by about 0.04 eV, or 8% of a shift of 0.5 eV. In five defects' cells, a cutoff of 600 eV or four k-points moved r²SCAN's shifts by at most 0.01 eV, or 2% of their mean size. Between gases, such shifts were within about 5% of those of PySCF with all electrons, though each metal had only two or three gases. No larger cell was tried, and no second code has repeated a film.", "lab_check": "Against hydroxyls' measured O 1s shifts in eight crystalline hydroxides and oxyhydroxides, r²SCAN's were 14% (0.16 eV) off on average, mostly too small, which passes our bar of 25%. LAK's and HSE06's were 12% off. In amorphous InGaZnO₄, ZnGa₂O₄ and ZnAl₂O₄, seven separations of O 1s from a metal's line, less the same in that metal's own oxide, were 92% (0.23 eV) off in r²SCAN, which misses that bar, though the sources themselves scatter by 0.1 to 0.3 eV. The shifts of metal–metal bonds in GaSe and InSe had the right sign and were 33% too small, but are too few for a test. No shift at a vacancy or a hydride was checked.", "series": "XPS shifts: single H atoms in oxygen vacancies in amorphous In–Ga oxide (In:Ga = 1:2)", "cell": {"name": "cell 4, site 93", "atoms_with_no_defect": "In24 Ga48 O108", "side_Å": 13.1, "film's_density_g/cm³": 5.82}, "charge": "+1", "hydrogen_is": "H on metal", "metals_about_the_vacant_site_in_the_perfect_film": "InGa3", "atoms_within_4_Å_of_the_defect_or_described_below,_by_their_numbers_in_this_cell,_xyz_in_Å": "the vacant site: -0.10 -0.84 0.03; H 179: 0.00 0.00 0.00; Ga 54: -0.55 0.12 1.61; O 141: 0.27 -2.37 -0.89; Ga 43: 1.00 -0.69 -1.47; Ga 56: 0.76 -2.67 0.93; In 6: -2.02 -0.55 -1.14; O 78: -0.10 -1.61 2.20; O 110: -2.26 -0.06 0.89; O 134: -0.44 0.01 -2.44; O 89: 2.45 0.20 -0.75; O 106: 1.09 0.84 2.19; O 105: -1.37 2.22 -1.20; O 161: 2.42 -1.97 1.07; O 169: -2.46 -2.62 -1.40; In 1: 3.00 0.29 1.34; O 156: -0.48 3.02 1.35; Ga 55: -0.02 3.33 -0.41; Ga 35: -0.86 -3.48 -1.93; Ga 33: -0.20 1.85 -2.86; O 93: 1.10 2.77 -1.88; O 75: -2.59 -3.08 1.51; O 132: -1.05 1.07 3.35; O 155: 1.89 -1.25 -3.07; O 76: 0.12 -4.37 1.14; Ga 58: 0.20 2.44 2.96", "about_this_form": ["The perfect film here is a lower form of the cell, to which the search for this defect led, though the drawn atoms are the first form's."], "atoms": [{"line": "O 1s of atom 141", "is": "the most changed O within 4 Å", "neighbours_(and_how_many_O_each_metal_has)": "Ga at 1.89 Å (4 O), Ga at 1.91 Å (4 O), Ga at 1.92 Å (4 O)", "from_the_defect_Å": 1.83, "in_the_perfect_film": "Ga at 1.84 Å (4 O), Ga at 1.97 Å (5 O), Ga at 2.03 Å (5 O)", "moved_from_there_Å": 0.69, "initial-state_shift_in_r²SCAN_eV": 0.96, "of_which_the_change_from_the_perfect_film_eV": 1.07, "shift_with_the_hole_eV": {"r²SCAN": 1.06, "LAK": 1.08, "HSE06": 1.07}}, {"line": "Ga 2p of atom 54", "is": "the nearest metal to an H on metal", "neighbours": "O at 1.86, 1.88, 1.89 and 2.05 Å; H at 1.70 Å; nearest metal Ga at 2.78 Å", "from_the_defect_Å": 1.7, "in_the_perfect_film": "O at 1.85, 1.85, 1.89, 1.94 and 2.08 Å; nearest metal Ga at 2.79 Å", "moved_from_there_Å": 0.08, "initial-state_shift_in_r²SCAN_eV": 0.23, "of_which_the_change_from_the_perfect_film_eV": 0.46, "shift_with_the_hole_eV": {"r²SCAN": -0.01, "LAK": 0.03, "HSE06": 0.0}}], "other_atoms_within_4_Å": {"columns": "the atom (and its neighbours), its distance from the defect in Å, its initial-state shift in r²SCAN, and the change in that from the perfect film, in eV", "rows": ["Ga 43 (4 O and 1 H, was 5 O) 1.87 0.36 0.66", "Ga 56 (4 O, was 5 O) 2.22 0.27 0.32", "In 6 (4 O and 1 H, was 5 O) 2.26 0.61 0.47", "O 78 (In2Ga2) 2.30 0.20 0.30", "O 110 (InGa2) 2.43 0.52 0.43", "O 134 (InGa2) 2.48 0.33 0.52", "O 89 (In2Ga) 2.57 0.01 0.42", "O 106 (In2Ga2, was InGa2) 2.58 0.02 0.56", "O 105 (Ga3) 2.87 -0.36 0.01", "O 161 (InGa2) 2.96 0.12 0.30", "O 169 (InGa2) 3.28 0.92 0.07", "In 1 (6 O) 3.30 -0.05 0.18", "O 156 (Ga3) 3.34 -0.60 0.20", "Ga 55 (5 O) 3.36 -0.53 0.07", "Ga 35 (4 O) 3.38 0.70 0.41", "Ga 33 (5 O) 3.41 -0.06 0.14", "O 93 (Ga3) 3.52 -0.03 0.04", "O 75 (In3) 3.66 -0.51 0.04", "O 132 (Ga3) 3.67 0.06 -0.08", "O 155 (In2Ga2) 3.71 0.43 0.22", "O 76 (InGa2) 3.71 0.21 0.24", "Ga 58 (5 O) 3.84 -0.23 0.14"]}, "initial-state_shifts_in_r²SCAN_of_the_cell's_107_O": {"mean_change_from_the_perfect_film_of_the_15_within_4_Å_eV": 0.29, "greatest_eV": {"here": 0.96, "at_the_same_sites_in_the_perfect_film": 0.86}, "number_over_+0.8_eV": {"here": 4, "at_the_same_sites_in_the_perfect_film": 3}}, "rough_addition_to_the_shifts_beside_the_defect_if_it_were_alone,_with_no_background_or_free_carriers,_as_a_point_charge_in_the_film's_calculated_static_permittivity_eV": 0.2, "mean_seconds_for_one_hole_on_16_vCPUs,_with_the_last_two_starting_from_r²SCAN's_orbitals": {"the start in PBEsol": 281, "r²SCAN": 478, "LAK": 633, "HSE06": 3015}, "run_times": ["r²SCAN ground state, with core levels and field gradients, in VASP, 2 runs (180 atoms): 602 to 741 s each on 16 vCPUs (AMD EPYC).", "single points with a core hole in r²SCAN, then LAK, then HSE06, in VASP, 2 runs (180 atoms): 3,313 to 5,504 s each on 16 vCPUs (AMD EPYC, Intel Xeon).", "LAK ground state, with core levels and field gradients, in VASP (180 atoms): 731 s on 16 vCPUs (Intel Xeon).", "HSE06 ground state, with core levels and field gradients, in VASP (180 atoms): 3,701 s on 16 vCPUs (AMD EPYC)."]}